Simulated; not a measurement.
{"material": "amorphous Si₆₀B₄₀ oxynitride with 48% N", "nominal_atomic_percent": {"B": 16.32, "N": 28.42, "O": 30.79, "Si": 24.47}, "how_its_cells_were_made": "The learned potential PET-MAD-S 1.6 cooled 6 melts of about 100 atoms (starting temperature 3800 to 4200 K) at 100 to 120 K/ps, with its pressure corrected to DFT's, to 45% of their starting temperature, and then to 300 K in a few ps. VASP, in r²SCAN+rVV10 without spin, then relaxed each glass's atoms and volume at 0 K. Springs kept the hot anions from pairing. So fast a quench leaves more disorder than a real glass has, and the composition may really crystallise or unmix.", "caution": "Some of these results are doubtful; see the notes after them.", "cell": "Number 4 of 6. One cell's values scatter about the glass's.", "atoms_in_the_cell": {"B": 16, "N": 28, "O": 30, "Si": 24}, "structure": {"method": "A learned potential's quench, last relaxed in r²SCAN+rVV10 by our DFT code.", "cubic_cell_side_angstrom": 10.484, "positions_angstrom": {"B": [[7.02, 0.89, 8.06], [3.21, 7.47, 5.39], [2.48, 1.26, 4.9], [8.77, 5.3, 1.01], [1.16, 0.62, 0.78], [4.64, 5.86, 6.48], [4.28, 5.3, 0.04], [0.88, 1.49, 3.03], [3.91, 1.79, 6.76], [6.97, 5.59, 7.59], [6.63, 3.5, 4.06], [3.54, 9.93, 10.34], [3.99, 4.28, 7.97], [9.05, 0.98, 4.04], [8.78, 7.5, 6.81], [5.62, 3.71, 6.43]], "N": [[2.46, 0.31, 10.3], [9.76, 8.31, 9.3], [7.17, 2.6, 2.99], [4.28, 4.44, 9.34], [6.43, 3.0, 5.4], [5.93, 5.18, 6.65], [4.43, 6.7, 5.35], [9.07, 5.85, 10.23], [3.22, 4.68, 3.9], [4.56, 9.16, 10.14], [7.91, 6.72, 7.71], [6.63, 0.36, 6.74], [3.4, 0.62, 7.47], [1.22, 9.82, 7.81], [8.78, 8.97, 6.99], [7.14, 4.61, 8.67], [7.15, 7.97, 10.29], [6.08, 4.75, 3.64], [1.11, 4.98, 0.03], [6.84, 0.19, 9.32], [7.67, 2.14, 7.72], [9.68, 3.43, 9.11], [9.4, 4.12, 1.65], [9.88, 1.72, 3.08], [1.15, 5.74, 2.43], [5.61, 5.04, 0.63], [4.53, 3.11, 7.17], [1.82, 2.11, 4.02]], "O": [[3.58, 5.39, 7.22], [1.53, 0.72, 2.14], [0.51, 1.86, 0.33], [9.6, 6.83, 5.96], [6.82, 8.67, 5.18], [3.69, 1.75, 5.4], [1.98, 0.03, 5.21], [1.35, 2.02, 8.43], [8.76, 1.52, 5.26], [6.91, 8.58, 2.55], [0.33, 5.56, 7.91], [3.15, 8.45, 6.31], [5.95, 0.73, 1.37], [4.39, 2.37, 2.81], [1.36, 7.77, 0.57], [8.31, 1.69, 0.77], [8.47, 10.26, 3.7], [6.08, 8.59, 7.87], [3.4, 6.16, 0.58], [8.99, 4.25, 6.64], [9.33, 8.1, 1.5], [7.72, 6.13, 1.79], [2.16, 7.15, 4.56], [9.65, 0.61, 8.73], [0.72, 5.01, 5.17], [5.89, 0.27, 3.83], [6.16, 2.58, 10.11], [0.19, 10.09, 0.57], [1.97, 3.33, 1.89], [4.99, 6.63, 2.67]], "Si": [[1.75, 5.65, 4.04], [6.05, 9.1, 9.44], [2.96, 3.1, 3.19], [4.64, 5.67, 3.99], [7.05, 9.23, 6.7], [2.16, 0.63, 8.64], [5.93, 4.08, 9.72], [10.44, 8.56, 0.38], [8.38, 3.58, 8.06], [7.39, 1.75, 6.07], [8.41, 7.22, 9.33], [0.7, 4.28, 1.55], [10.18, 5.36, 6.39], [2.44, 9.85, 6.62], [10.44, 1.94, 9.3], [5.79, 1.52, 2.77], [10.38, 4.97, 9.37], [6.88, 1.26, 0.15], [10.0, 9.59, 8.14], [1.83, 6.28, 0.91], [6.11, 5.56, 2.12], [7.74, 7.87, 1.4], [7.01, 9.56, 3.84], [8.72, 2.55, 2.11]]}}, "density": {"method": "The volume that VASP's r²SCAN+rVV10 gave after the learned potential's quench.", "known_error": "It was 4% from the measured density (root mean square) in 45 oxide glasses and dense films.", "g_per_cm3": 2.48}, "thermal_conductivity": {"method": "Calculated by the harmonic theory of Allen and Feldman, in r²SCAN+rVV10 without spin, by our plane-wave PAW DFT code. That relaxed the cell's atoms again at its volume, to 0.003 eV/Å, and found its force constants by perturbation theory, at 500 eV and Γ. They were interpolated to 4×4×4 wavevectors, with the long-ranged forces of the Born charges. A mode's diffusivity sums its couplings to the others by the heat flux, and we gave that sum's delta function a Gaussian's standard deviation of 2 meV, which is four spacings of the lower half of the modes. The modes have Bose–Einstein statistics, and the structure is frozen at every temperature. Anharmonicity, the long free paths of sound waves, any electrons' heat and a film's interfaces are left out.", "known_error": "It usually reads low, and it failed its check on films. For about 55 bulk oxide glasses at room temperature, it gave a median 0.8 of the measured value, and 0.65 to 1.1 for eight in ten. About a quarter of those were measured as diffusivities, which we multiplied by our own heat capacities. For 19 oxide and nitride films the median was 0.8 too, but that range was 0.5 to 1.6, and it predicted the changes between one laboratory's films no better than assuming none. In–Zn and In–Ga–Zn oxides read 0.45 to 0.75, and no oxide of Hf or Zr could be checked. Other temperatures are nearly unchecked, and the cold values can be much lower still, as Si₃N₄'s was at 100 K.", "at_300_k_w_per_m_k": 0.961, "along_x_y_and_z_at_300_k_w_per_m_k": [0.89, 0.955, 1.04], "by_temperature_w_per_m_k": {"100 K": 0.374, "150 K": 0.576, "200 K": 0.736, "250 K": 0.862, "300 K": 0.961, "400 K": 1.1, "500 K": 1.2, "600 K": 1.26}}, "dielectric_response": {"method": "Perturbation theory in r²SCAN+rVV10 by our DFT code, on a shifted 2×2×2 mesh, with the ions' part from the harmonic modes at Γ. One soft mode can dominate that part in a cell.", "known_error": "These weren't themselves checked against measurements. In 356 oxide cells both constants were a median 2% above those of a method in VASP, whose static constant erred by about 25% against measured oxides. That one was 1.6 to 1.8 times too high for five of nine films with much La or Zr, and only 0.4 to 0.6 of the four highest measured constants, those of Nb₂O₅, SrTa₂O₆, LaLuO₃ and a bismuth borate.", "electronic_dielectric_constant": 2.93, "static_dielectric_constant": 5.27, "mean_born_charges_e": {"B": 2.13, "N": -2.09, "O": -1.76, "Si": 3.21}}, "notes_on_the_results": {"caution": ["In this cell, as last relaxed in r²SCAN+rVV10 by our DFT code, boron has only two neighbours within 2 Å at 1 of 16 sites. The learned potential's fast quench often leaves such atoms, which a real glass needn't have. In r²SCAN+rVV10, cells with them typically have a harmonic mode at 1,800 to 2,100 cm⁻¹, which cells without them lack."]}, "run_times": ["r²SCAN+rVV10 relaxation, perturbation theory with a field and Allen–Feldman sums in our DFT code (98 atoms): 328 s on 16 vCPUs (Intel Xeon)."]}